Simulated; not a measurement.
{"formula": "K3Ac2PuO6", "space_group": "C2/m", "property": "refractive index and optical absorption", "method": {"name": "r²SCAN by independent particles, moved to HSE06's gap, without excitons, local fields, phonons or spin–orbit coupling", "program": "dft", "known_error": "We have no test on magnets, and in our tests on 54 other crystals with direct gaps over 1.2 eV, it missed the refractive index measured below the gap by 3% on average."}, "notes": ["Spin–orbit coupling, which is left out, splits a partly filled f shell, and may change the gap and this spectrum markedly.", "The onsets share the error of HSE06's gap. We have no test on such magnets, and in our tests on four magnetic dioxides of actinides HSE06 missed the measured gap by 0.3 eV on average.", "The remaining notes are on the crystal's structure and ground state.", "A partly filled 5f shell has several states in r²SCAN, and a calculation can end in one that is up to 0.1 eV per atom above the lowest, with another gap and another ranking of the magnetic orders.", "r²SCAN puts the filled 5f levels of plutonium too high and the empty ones too low, so the real gap may be much wider than r²SCAN's, as it was by 1.5 to 2 eV in our tests of three dioxides.", "With spin–orbit coupling a gap in r²SCAN is usually too narrow, so it needn't be nearer the real one than the gap without.", "r²SCAN can choose the wrong magnetic order, or give one to a crystal that really has none."], "caution": "Some of these results are doubtful; see the notes after them.", "structure": {"cell": {"a": 6.538, "b": 11.283, "c": 6.619, "beta": 109.3}, "sites": [["K", "2a", 0, 0, 0], ["K", "4g", 0, 0.3389, 0], ["Ac", "4h", 0, 0.1667, 0.5], ["Pu", "2d", 0, 0.5, 0.5], ["O", "4i", 0.2455, 0, 0.6953], ["O", "8j", 0.2242, 0.3413, 0.695]], "relaxed_in": "r²SCAN", "starting_structure": "a calculated one from the Alexandria database"}, "values": {"refractive_index_at_long_wavelengths": 1.87, "electronic_permittivity": 3.51, "refractive_index_at_589_nm": 1.93, "refractive_index_at_589_nm_by_polarisation": {"nearly perpendicular to the ab plane": 1.84, "at 6° from b": 1.97, "at 8° from a": 1.99}, "birefringence_at_long_wavelengths": 0.114, "birefringence_at_589_nm": 0.146, "abbe_number": null, "onset_of_direct_absorption_at_1_per_μm_eV": 2.7, "onset_above_band_gap_eV": 0.33, "onset_of_direct_absorption_at_10_per_μm_eV": 5.79, "direct_absorption_at_589_nm_per_μm": 0, "efficiency_of_an_ideal_solar_cell_0.5_μm_thick_by_direct_absorption_percent": 9.1}, "ground_state": {"method": "r²SCAN", "program": "dft", "energy_above_hull_meV_per_atom": 31, "magnetic_order": "antiferromagnetic", "kind_of_order_is_decided_in_this_method": false}, "notes_on_the_results": {"notes": ["Every transition is moved up by 1.37 eV, which makes the least direct gap 2.37 eV, as in HSE06. That is also its band gap.", "The transition across r²SCAN's least direct gap is forbidden or nearly so: its Kane energy 2|p|²/m is under 0.01 eV. No transition at that point up to 3.0 eV higher has a mean Kane energy of 1 eV.", "Direct absorption that is under 1 per μm, but can still matter in a thick piece, begins at the least direct gap of 2.37 eV.", "Some polarisation reaches 1 per μm at 2.54 eV, and at 2.96 eV all of them do, a spread of 0.43 eV. The first polarisation lies at 35° from a and the last at 4° from c, 68° apart. In between, the strongest absorption falls back to 1.7 per μm, at 2.72 eV.", "Up to 9 eV, the mean ε₂, smoothed by 0.1 eV, has peaks of 0.79 at 4.0 eV and 3.5 at 8.3 eV.", "The mean index rises by 0.0720 from 656 to 486 nm, for an Abbe number of 13.0, which doesn't count, since the crystal absorbs at or near those wavelengths.", "Sunlight (AM1.5G) offers 7.9 mA/cm² above the band gap of 2.37 eV, of which a film 500 nm thick on a mirror, with no reflection at its front, absorbs 4.8. With only the radiative loss of a perfect absorber with that gap, a film's efficiency would be 9.1%. That is as uncertain as the absorption near the edge.", "The shift exceeds the gap that it corrects, so the strength of the absorption near the edge is uncertain. Where that absorption is strong, the index is uncertain too, even at long wavelengths. In a magnet one shift for all transitions is crude, and those within an ion's own shell, which colour many such crystals, are missing. With Pu, spin–orbit coupling could lower the edge by anything from almost nothing to about 1.2 eV, and no value from this spectrum is corrected for that. If p, d or f levels of Pu form a band edge, spin–orbit coupling mixes them, which can brighten a weak or forbidden transition, though not one that parity forbids, and can shrink the spread between polarisations. r²SCAN misplaces the f levels of Pu, so the transitions from or to them are unreliable.", "The remaining notes are on the crystal's structure and ground state.", "The ground state's moments on plutonium are the spins alone, without the orbital moments that spin–orbit coupling brings. The real moments on plutonium, and their order, may be quite different, or they may vanish.", "The magnetic order is undecided, since the lowest states are too close to rank with confidence.", "The gap depends on the order: in r²SCAN and on the same k-points, another state, with a net moment of 5.0 μB per formula unit, has a gap that is 0.10 eV narrower."]}, "run_times": {"this_property": ["HSE06 single point with band energies, 2 runs (24 atoms, 12 k-points, bands at 1 k-point, spin-polarised): 4.8 to 17 min each on 32 vCPUs (Intel Xeon).", "PBEsol+U single point, 2 runs (24 atoms, 8 k-points, spin-polarised): 22 s to 4.7 min each on 4 vCPUs (Intel Xeon).", "PBEsol+U search for the lowest filling of the orbitals (24 atoms, 8 k-points, spin-polarised, light settings): 4.5 min on 4 vCPUs (Intel Xeon).", "r²SCAN single point with independent-particle optics, 2 runs (24 atoms, 96 k-points, spin-polarised): 4.0 min (1 k-point for the optics, 106 empty bands) and 66 min (162 empty bands, k·p interpolation between the k-points) on 16 vCPUs (Intel Xeon).", "Together these used 31 vCPU-hours."]}}